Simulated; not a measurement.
{"formula": "ThO2", "space_group": "Fm-3m", "property": "the elastic constants, and the bulk, shear and Young's moduli, in a hybrid", "method": {"name": "small strains in a hybrid, starting from the crystal as relaxed in HSEsol", "program": "dft", "run_in": "HSEsol", "as_run": ["The DFT code strained the relaxed crystal in HSEsol. Its stresses are corrected for a coarse k-mesh by runs of r²SCAN."], "in_general": "The crystal is strained slightly along each independent direction, in the hybrid that relaxed it and its own magnetic order. Each cell's atoms are relaxed on a coarse k-mesh, and r²SCAN's change of stress on a fine one corrects for that, except in a magnetic or correlated insulator, or where a strain nearly closes r²SCAN's gap. The moduli are Hill's means at 0 K. The DFT code relaxes the crystal and each strained cell's atoms, and gives the stresses. Our own scripts combine them and fit the constants."}, "notes": ["The DFT code strained the relaxed crystal in HSEsol. Its stresses are corrected for a coarse k-mesh by runs of r²SCAN."], "values": {"bulk_modulus_in_GPa": 215, "shear_modulus_in_GPa": 103, "Young's_modulus_in_GPa": 267}, "structure": {"cell": {"a": 5.545}, "sites": [["Th", "4a", 0, 0, 0], ["O", "8c", 0.25, 0.25, 0.25]], "relaxed_in": "HSEsol", "starting_structure": "a measured one from the Crystallography Open Database"}, "notes_on_the_results": {"notes": ["Elastic constants in GPa (atoms relaxed under strains of about 1%): C₁₁ = 397, C₁₂ = 124, C₄₄ = 85.9.", "A polycrystal, by Hill's mean: bulk modulus 215 GPa, shear modulus 103 GPa, Young's modulus 267 GPa, Poisson's ratio 0.29.", "Held at HSEsol's lattice and not its own, and with its atoms relaxed, r²SCAN gives a bulk modulus of 227 GPa and a shear modulus of 101 GPa."]}, "run_times": {"this_calculation": ["r²SCAN relaxation in a fixed cell for the elastic constants, 3 runs (3 atoms, 432 k-points): from 4 s (1 step) to 6 s (3 steps) on 4 vCPUs, summing to 14 s.", "HSEsol relaxation in a fixed cell for the elastic constants, 2 runs (3 atoms, 4×4×4 k-mesh, 3 steps): 10 to 13 s each on 16 vCPUs (Intel Xeon).", "r²SCAN single point for the elastic constants, 4 runs (3 atoms): from 3 s (4×4×4 k-mesh) to 4 s (432 k-points) on 4 vCPUs, summing to 14 s.", "Together these used 8.0 vCPU-minutes."]}}